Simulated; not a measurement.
{"formula": "GaPoBr", "space_group": "P2_1/c", "property": "point defect", "of": {"defect": "Ni on Ga's site"}, "method": {"name": "HSE06 supercell at one k-point, with the atoms held where r²SCAN+rVV10 left them after a search in PBEsol, and corrected for its size", "program": "VASP 6.6.1, with our DFT code for the band gap and the permittivities, and pydefect 0.10.1 for the correction", "known_error": "Twelve levels of V to Ni in five semiconductors, none an oxide or halide, lay 0.2 eV too near the valence band on average and up to 0.75."}, "notes": ["Charges from +3 to −3 were calculated, in a supercell of 48 atoms whose images lie 11.0 Å apart. There, at one mean-value k-point, away from Γ, VASP relaxed 39 defect structures with PBEsol, and then, with r²SCAN+rVV10, the best at each charge that the defect held. A relaxation stops, often at its first step in the second functional, once it is predicted to gain under 4 meV more in the first or 8 meV in the second, and that gain is counted. One that runs out of steps may have up to 50 meV left. The size correction (after Kumagai and Oba) uses a static permittivity of 6.0 to 12.3 by axis.", "Where Ni has a partly filled d or f shell, its levels are less sure, since its structures and spins come from semilocal functionals, and a hybrid too can misplace such a shell.", "Only the nearest neighbours are listed, so longer bonds may be left out.", "The remaining notes are on the crystal's structure and ground state.", "Nearly all the compounds of Po from which the hull is built are copies of like elements' compounds, so a missing competing phase is likelier than usual.", "Without spin–orbit coupling, the gap in r²SCAN+rVV10 of a compound of Pb, Bi or Po can be far wider than the real one, as it is in PbTe and Bi₂Te₃.", "With spin–orbit coupling a gap in r²SCAN+rVV10 is usually too narrow, so it needn't be nearer the real one than the gap without."], "caution": "Some of these results are doubtful; see the notes after them.", "structure": {"cell": {"a": 7.424, "b": 7.317, "c": 8.154, "beta": 117.71}, "sites": [["Ga", "4e", 0.0341, 0.1999, 0.3983], ["Po", "4e", 0.2063, 0.6379, 0.9322], ["Br", "4e", 0.3195, 0.1153, 0.0833]], "relaxed_in": "r²SCAN+rVV10", "starting_structure": "a guess, made by putting other elements into another crystal's structure, with its cell estimated from like compounds, by learned potentials and a fit to DFT's volumes"}, "values": {"host_band_gap_eV": 2.19, "stable_charges": [1, 0, -1], "transition_levels": [{"charges": "+1/0", "above_valence_band_eV": 0.09, "below_conduction_band_eV": 2.11}, {"charges": "0/-1", "above_valence_band_eV": 0.59, "below_conduction_band_eV": 1.6}]}, "ground_state": {"method": "r²SCAN+rVV10", "program": "our DFT code", "energy_above_hull_meV_per_atom": 20, "magnetic_order": "none"}, "notes_on_the_results": {"notes": ["VASP then ran HSE06 on six of the defect's structures and on the perfect cell, with the atoms held. Those are the states that were stable in r²SCAN or might become so, with any other spin that lay lowest in PBEsol but that neither of the two could hold, and the hybrid hasn't tested any other charge. The valence-band top is the perfect cell's highest level, moved by r²SCAN's step from its k-point to the true top, and the gap of 2.2 eV is HSE06's by our DFT code. These values leave out spin–orbit coupling, which narrows the ground state's gap by 0.56 eV.", "As the Fermi level rises through the gap, the defect's charge goes from +1 to 0, then −1. (+1/0) lies 0.09 eV above the valence-band top and 2.11 eV below the conduction-band bottom. (0/−1) lies 0.59 eV above the valence-band top and 1.60 eV below the conduction-band bottom.", "Counting from the valence-band top, the study from r²SCAN+rVV10's energies, in the same gap, has (+1/0) at 0.16 eV; (0/−1) at 0.72 eV; (−1/−2) at 2.19 eV.", "At a charge of −1, with two unpaired electrons and 83% of the atoms' spin on one Ni, it has 1 Br at 2.30 Å and 3 Po at 2.67 Å, where Ga had 1 Br at 2.37 Å and 3 Po at 2.72 to 2.76 Å, and lies 0.4 Å off the site. At a charge of 0, with one unpaired electron and 72% of the atoms' spin on one Ni, it has 1 Br at 2.26 Å and 3 Po at 2.58 to 2.67 Å, where Ga had 1 Br at 2.37 Å and 3 Po at 2.72 to 2.76 Å, and lies 0.4 Å off the site. At a charge of +1, with two unpaired electrons and 63% of the atoms' spin on one Ni, it has 2 Br at 2.31 to 2.49 Å and 3 Po at 2.69 to 2.76 Å, where Ga had 1 Br at 2.37 Å and 3 Po at 2.72 to 2.76 Å, and lies 0.6 Å off the site, and one Br atom has moved 1.1 Å towards the defect's site.", "In HSE06 some of the charge is in a band at a charge of −3, so that state is left out.", "At a charge of +2, HSE06 leaves a force of 0.8 eV/Å, net of any in the perfect cell, on an atom of a localised state that misses being stable by 0.34 eV, so that state might gain up to some tenths of an eV by relaxing.", "In r²SCAN another spin lay about as low at a charge of +1 and 0. The hybrid may not have been run with that spin, so such a charge may be more stable than it seems here.", "The level (+1/0) lies so near the valence-band top that the charge +1 may not be stable.", "The remaining notes are on the crystal's structure and ground state.", "The crystal lies 20 meV per atom above another structure of this formula, one built by analogy with a form of GaTeCl, in space group Pnnm."]}, "run_times": {"this_property": ["Our DFT code, r²SCAN single point (12 atoms, 30 k-points): 18 s on 4 vCPUs (Intel Xeon).", "Our DFT code, r²SCAN single point (12 atoms, 5×5×5 k-mesh): 14 s on 16 vCPUs (Intel Xeon).", "Our DFT code, r²SCAN single point with band energies (12 atoms, 30 k-points, bands at 85 k-points): 25 s on 16 vCPUs (Intel Xeon).", "Our DFT code, r²SCAN single point with band energies, 3 runs (12 atoms): from 23 s (30 k-points, bands at 10 k-points) to 44 s (48 k-points, bands at 4 k-points) on 4 vCPUs (Intel Xeon), summing to 1.7 min.", "Our DFT code, HSE06 single point with band energies (12 atoms, 30 k-points, bands at 2 k-points): 3.3 min on 16 vCPUs (Intel Xeon).", "Our DFT code, r²SCAN DFPT Γ-point phonons, permittivity and Born charges with their ground state (12 atoms, 36 k-points, 360-point k-mesh for the field's response in a reduced basis): 26 min on 16 vCPUs (Intel Xeon).", "pydefect, finite-size charge corrections, 47 runs: 1 to 3 s each on 4 vCPUs, summing to 1.7 min.", "Its runs, timed or not, include those on the perfect crystal, and the semilocal search for the defect's structures."]}}